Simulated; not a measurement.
{"formula": "CuSeO4", "space_group": "P2_1/m", "property": "relaxed structure and formation energy", "method": {"name": "r²SCAN", "program": "dft", "known_error": "On oxides and halides in our tests, it missed measured formation enthalpies by 0.07 eV per atom and volumes by 1% on average. Its competing phases and elements may have used any of our builds. Put on one zero, their energies agreed within 0.13 meV per atom in nine of ten, but about one magnetic run in fifty ended in another state."}, "notes": ["A learned potential took the relaxation's first steps, and DFT finished it. No distortion of lower symmetry was looked for, except any that an order of spins or orbitals brings, so the crystal may be unstable against one.", "The hull is built from a list of measured and predicted phases of these elements, in the same method. Most of those were relaxed by a learned potential and then loosely by DFT, which in a few left the potential's cell as it was.", "In our tests the cohesive energies of 22 transition metals missed by 0.4 eV per atom on average, and a compound carries its elements' errors in proportion.", "A label such as O1 counts that element's sites, in the structure's order.", "The formation energy is relative to fcc Cu, trigonal Se and O₂ molecules.", "r²SCAN binds monovalent Cu in oxides too weakly against divalent Cu and the metal, by about 0.1 eV for each Cu atom in our test against measurement. So it makes Cu₂O unstable against CuO and Cu, though the real one is stable.", "Its gap is called direct or indirect in the zone of the magnetic cell, which is twice as large as the crystal's primitive cell and folds its bands.", "r²SCAN can choose the wrong magnetic order, or give one to a crystal that really has none."], "caution": "Some of these results are doubtful; see the notes after them.", "structure": {"cell": {"a": 4.706, "b": 6.535, "c": 5.088, "beta": 110.8}, "sites": [["Cu", "2a", 0, 0, 0], ["Se", "2e", 0.3611, 0.25, 0.6696], ["O", "2e", 0.2841, 0.25, 0.331], ["O", "2e", 0.7467, 0.25, 0.8303], ["O", "4f", 0.2374, 0.0383, 0.7662]], "relaxed_in": "r²SCAN", "before_relaxation": {"source": "a calculated one from the Materials Project", "space_group": "Cmcm", "cell": {"a": 5.527, "b": 7.934, "c": 6.567}, "sites": [["Cu", "4a", 0, 0, 0], ["Se", "4c", 0, 0.3483, 0.25], ["O", "8f", 0, 0.2374, 0.0369], ["O", "8g", 0.2451, 0.4713, 0.25]]}}, "values": {"formation_energy_eV_per_atom": -0.68, "energy_above_hull_meV_per_atom": 13, "cohesive_energy_eV_per_atom": 3.64, "band_gap_eV": 1.18, "gap_is_direct": false, "least_direct_gap_eV": 1.27, "density_g_per_cm3": 4.69, "volume_Å3_per_atom": 12.19, "magnetic_order": "antiferromagnetic", "kind_of_order_is_decided_in_this_method": true, "net_moment_μB_per_formula_unit": 0.0, "dimensions_of_bonding": 3, "is_polar": false, "nearest_neighbours_Å": {"Se–O": 1.63, "Cu–O": 1.92}, "neighbours": {"Cu": "6 O (2 at 1.92, 2 at 2.03 and 2 at 2.39 Å) [CuO₆ octahedron, uneven bonds, angles 81 to 99°]", "Se": "4 O (1 at 1.63, 2 at 1.64 and 1 at 1.71 Å) [SeO₄ tetrahedron, angles 107 to 115°]", "O1": "1 Se at 1.63 Å and 2 Cu at 2.39 Å", "O2": "1 Se at 1.71 Å and 2 Cu at 2.03 Å", "O3": "1 Se at 1.64 Å and 1 Cu at 1.92 Å (Se–O–Cu 130°)"}, "shortest_distances_of_other_pairs_Å": {"Cu–Cu": 3.27}, "lowest_mixture_of_other_formulas": [{"formula": "CuSeO3", "space_group": "Pbca", "share_of_atoms": 0.833, "formation_energy_eV_per_atom": -0.789, "structure_is_from": "the Materials Project"}, {"formula": "O2", "space_group": "C2/m", "share_of_atoms": 0.167, "formation_energy_eV_per_atom": -0.028, "structure_is_from": "the Materials Project"}], "energy_above_that_mixture_meV_per_atom": -18}, "measured": ["Measured on CuSeO4 (phase not stated): formation enthalpy -114.36 kcal/mol (298 K)."], "notes_on_the_results": {"notes": ["The crystal's relaxation began in space group Cmcm with 12 atoms in the primitive cell, and didn't keep that symmetry.", "Through its 6 O, Cu shares edges with 2 Cu, and corners with 6 Se. Through its 4 O, Se shares corners with 6 Cu.", "The crystal lies 13 meV per atom above another structure of this formula, one from the Materials Project in space group Pnma. That structure has a formation energy of −0.693 eV per atom and 12.3 Å³ per atom, and is listed with 24 atoms in its primitive cell. On its own mesh of k-points, that structure's gap is 1.2 eV in r²SCAN (a full calculation may find another magnetic order, and a gap that differs by about 1 eV). The Materials Project or the COD lists a sample in that space group.", "Without a U, the gap in r²SCAN of a compound with moments on an open d shell can be several times too narrow."]}, "run_times": {"relaxation_and_ground_state": ["r²SCAN single point, 6 runs (12 atoms): from 7 s (192 k-points, light settings) to 12 s (240 k-points, spin-polarised, light settings) on 4 vCPUs (AMD EPYC), summing to 62 s.", "r²SCAN single point, 16 runs (spin-polarised): from 8 s (24 atoms, 96 k-points, light settings) to 61 s (24 atoms, 400 k-points) on 16 vCPUs (AMD EPYC), summing to 4.1 min.", "r²SCAN relaxation, 3 runs (spin-polarised): from 17 s (12 atoms, 320 k-points, 6 steps) to 1.7 min (24 atoms, 400 k-points, 9 steps) on 16 vCPUs (AMD EPYC), summing to 2.4 min.", "r²SCAN single point with band energies, 2 runs (24 atoms, 400 k-points, spin-polarised): 39 s (bands at 26 k-points) and 54 s (bands at 94 k-points) on 16 vCPUs (AMD EPYC).", "Together these used 2.2 vCPU-hours."]}}